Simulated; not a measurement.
{"formula": "Y", "space_group": "P6_3/mmc", "property": "the elastic constants, and the bulk, shear and Young's moduli", "method": {"name": "small strains, starting from the crystal as relaxed in revPBE+D3", "program": "our DFT code", "run_in": "revPBE+D3", "as_run": ["Our DFT code strained the relaxed crystal, in revPBE+D3."], "in_general": "The cell is strained slightly along each independent direction, its atoms are relaxed, and the elastic constants are read from the stresses, in the ground state's own method and magnetic order. The moduli are Hill's means for a dense polycrystal at 0 K. They say how a perfect crystal gives at first, and nothing of when it yields or breaks. Our DFT code, VASP or ABINIT gives the forces and stresses, and our own scripts fit the constants to them. Outside our DFT code they also relax the atoms, and they correct VASP's stress for its cutoff."}, "notes": ["Our DFT code strained the relaxed crystal, in revPBE+D3."], "values": {"bulk_modulus_in_GPa": 42, "shear_modulus_in_GPa": 28, "Young's_modulus_in_GPa": 68}, "structure": {"cell": {"a": 3.598, "c": 5.586}, "sites": [["Y", "2c", "1/3", "2/3", 0.25]], "relaxed_in": "revPBE+D3", "starting_structure": "a measured one from the Crystallography Open Database"}, "notes_on_the_results": {"notes": ["Elastic constants in GPa (atoms relaxed under strains of about 2%, x along a and y in the plane of a and b): C₁₁ = 77.5, C₁₂ = 23.6, C₁₃ = 21.6, C₃₃ = 85.5, C₄₄ = 26.6.", "A polycrystal, by Hill's mean: bulk modulus 41.5 GPa, shear modulus 27.6 GPa, Young's modulus 67.7 GPa, Poisson's ratio 0.23."]}, "run_times": {"this_calculation": ["Our DFT code, revPBE+D3 relaxation in a fixed cell for the elastic constants, 2 runs (2 atoms, 7,935 k-points, 1 step): 6 to 7 s each on 4 vCPUs (Intel Xeon).", "Our DFT code, revPBE+D3 relaxation in a fixed cell for the elastic constants, 2 runs (2 atoms, 7,935 k-points, 3 steps): 17 to 27 s each on 16 vCPUs (Intel Xeon).", "Together these used 13 vCPU-minutes."]}}